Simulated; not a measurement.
{"formula": "CaLaO(BO3)", "space_group": "Pnma", "property": "refractive index and optical absorption", "method": {"name": "r²SCAN by independent particles, moved to HSE06's gap, without excitons, local fields, phonons or spin–orbit coupling", "program": "dft", "known_error": "In our tests on 54 crystals with direct gaps over 1.2 eV, it missed the refractive index measured below the gap by 3% on average, while Abbe numbers were about a quarter too high, and absorption near the edge was often only half the measured."}, "notes": ["r²SCAN misplaces the f levels of La, so the transitions from or to them are unreliable.", "The remaining notes are on the crystal's structure and ground state.", "The gap in r²SCAN is typically 20 to 30% too narrow, by our tests."], "structure": {"cell": {"a": 10.615, "b": 3.788, "c": 10.026}, "sites": [["Ca", "4c", 0.0764, 0.25, 0.1904], ["La", "4c", 0.1293, 0.25, 0.5802], ["B", "4c", 0.1875, 0.25, 0.872], ["O", "4c", 0.0621, 0.25, 0.8327], ["O", "4c", 0.2179, 0.25, 0.0065], ["O", "4c", 0.2813, 0.25, 0.7746], ["O", "4c", 0.4938, 0.25, 0.1072]], "relaxed_in": "r²SCAN", "starting_structure": "a guess, made by putting other elements into another crystal's structure, and relaxing or resizing it with learned potentials"}, "values": {"refractive_index_at_long_wavelengths": 1.76, "electronic_permittivity": 3.1, "refractive_index_at_589_nm": 1.78, "refractive_index_at_589_nm_by_polarisation": {"along a": 1.79, "along b": 1.77, "along c": 1.79}, "birefringence_at_long_wavelengths": 0.02, "birefringence_at_589_nm": 0.021, "abbe_number": 51, "onset_of_direct_absorption_at_1_per_μm_eV": 6.05, "onset_above_band_gap_eV": 0.56, "onset_of_direct_absorption_at_10_per_μm_eV": 6.84, "direct_absorption_at_589_nm_per_μm": 0, "efficiency_of_an_ideal_solar_cell_0.5_μm_thick_by_direct_absorption_percent": 0.0}, "ground_state": {"method": "r²SCAN", "program": "dft", "energy_above_hull_meV_per_atom": 29, "magnetic_order": "none"}, "notes_on_the_results": {"notes": ["Every transition is moved up by 1.10 eV, which makes the least direct gap 5.49 eV, as in HSE06. That is also its band gap.", "The transition across r²SCAN's least direct gap, at Γ, is forbidden or nearly so: its Kane energy 2|p|²/m is under 0.01 eV. The first transition at that point whose mean Kane energy is 1 eV or more lies 1.73 eV higher.", "Direct absorption that is under 1 per μm, but can still matter in a thick piece, begins at the least direct gap of 5.49 eV.", "Some polarisation reaches 1 per μm at 5.95 eV, and at 6.38 eV all of them do, a spread of 0.43 eV. By axis, it is first reached at 6.10 eV along a, 6.38 eV along b and 5.95 eV along c.", "Up to 12 eV, the mean ε₂, smoothed, has peaks of 4.0 at 9.8 eV and 4.4 at 11.5 eV.", "The onsets share the error of HSE06's gap. In our tests on crystals other than halides to which it gave 4 to 6 eV, HSE06 missed 14 measured band gaps by 0.4 eV on average, nearly always too narrow, and 28 edges of absorption by as much, either way."]}, "run_times": {"this_property": ["HSE06 single point with band energies (28 atoms, 12 k-points, bands at 4 k-points): 33 s on 16 vCPUs (AMD EPYC).", "r²SCAN single point with independent-particle optics, 2 runs (28 atoms, 40 k-points): 60 s (1 k-point for the optics, 117 empty bands) and 15 min (154 empty bands) on 4 vCPUs (AMD EPYC).", "Together these used 74 vCPU-minutes."]}}